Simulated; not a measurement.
{"formula": "Y2Bi", "space_group": "P4/nmm", "property": "Bader charges", "method": {"name": "r²SCAN+rVV10, with Bader's analysis of the density", "program": "our DFT code", "known_error": "In our tests on over 100 crystals, our DFT code's and VASP's mean charges of an element differed by 0.01 e in the median, and by about 0.3 e at most, in perchlorates, where our DFT code's match a calculation with all the electrons."}, "notes": ["A Bader charge is not an oxidation state: in a salt it's usually smaller, and in an alloy it also counts how the atoms share the space.", "Our own script averages the atoms' charges, and gives any maximum of the density on a bond between two like atoms of a non-metal or metalloid to those atoms.", "Electrons between the atoms, as in an electride, count as an atom's unless the density has a maximum there.", "The values leave out spin–orbit coupling."], "caution": "Some of these results are doubtful; see the notes after them.", "structure": {"origin_choice": 2, "cell": {"a": 4.529, "c": 8.587}, "sites": [["Y", "2a", 0.75, 0.25, 0], ["Y", "2c", 0.25, 0.25, 0.3497], ["Bi", "2c", 0.25, 0.25, 0.7187]], "relaxed_in": "r²SCAN+rVV10", "starting_structure": "a calculated one from the Open Quantum Materials Database"}, "values": {"mean_charges_e": {"Y": null, "Bi": -2.05}, "mean_basin_volumes_Å3": {"Y": 20.7, "Bi": 44.6}, "electrons_outside_the_atoms_per_formula_unit": null}, "ground_state": {"method": "r²SCAN+rVV10", "program": "our DFT code", "energy_above_hull_meV_per_atom": 1, "magnetic_order": "ferromagnetic", "kind_of_order_is_decided_in_this_method": false}, "notes_on_the_results": {"notes": ["The density has maxima away from the nuclei, whose 0.26 electrons per formula unit belong to no atom.", "Some are so faint that a small change of the density could remove them. Y has +1.16 e with them and about +1.03 without, so its charge is not settled.", "The basins leave out 2% of the cell, where the density is under 0.001 electrons per bohr³ or belongs to no atom.", "The remaining notes are on the crystal's structure and ground state.", "Learned potentials relaxed some other structures of this formula and put them higher, and DFT didn't calculate them, so one may still be lower.", "The magnetic order is undecided, since the lowest states are too close to rank with confidence. DFT often gives a metal weak moments that the real one lacks, so this one's may not be real."]}, "run_times": {"this_property": ["Our DFT code, r²SCAN+rVV10 single point with Bader charges (6 atoms, 512 k-points, spin-polarised): 55 s on 4 vCPUs (AMD EPYC)."]}}